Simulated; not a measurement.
{"formula": "Ca2Ta2O7", "space_group": "Cmc2_1", "property": "spontaneous polarisation and its reversal", "method": {"name": "r²SCAN, by the Berry phase along a path from a relaxed non-polar structure, at 0 K", "program": "The DFT code, with our own scripts for that structure, the path, the branch and the barrier", "known_error": "In our tests on 22 ferroelectric phases, the polarisation at 0 K was typically 28% from the one measured at finite temperature and usually too high, by half or more in all five with barriers under 5 meV per atom. At worst it was 6.6 times the measured one in SrBi₂Ta₂O₉ and 3.5 times in Sn₂P₂S₆, or 1.9 and 2.3 times other published values, which we took up only after seeing those misses. No measurement tests the barrier or the field."}, "notes": ["The polarisation is the change from the reference, a non-polar structure halfway to the reversed crystal, on the one branch that the Berry phase follows over 7 points of a path from there to the crystal, which are interpolated and not relaxed. It is the charge that this route carries, and one that moves other atoms, or turns whole molecules, can give another size or the opposite sign.", "The reference was relaxed with its symmetry held, and is given with its own axes, origin and order of sites.", "The reference is the top of the path. Another route could be easier.", "The ideal field comes from the path's steepest slope of the energy against the polarisation, with the whole crystal turning over at once. Real crystals switch at far lower fields, by moving the walls between domains, if they don't break down first.", "Of two far references that were found, DFT was given only the one that a learned potential, PET-OMat, chose after relaxing each itself. No value here is the potential's.", "References were sought only in the crystal's primitive cell. An antipolar order that needs a larger cell wasn't tried, and could lie far lower, even below the crystal.", "The values leave out spin–orbit coupling.", "The remaining notes are on the crystal's structure and ground state.", "In a wide-gap oxide of Ti, V, Nb, Ta, Mo or W, the gap in r²SCAN is typically 0 to 15% below the measured edge of absorption, by our tests."], "caution": "Some of these results are doubtful; see the notes after them.", "structure": {"cell": {"a": 3.902, "b": 26.639, "c": 5.546}, "sites": [["Ca", "4a", 0, 0.0557, 0], ["Ca", "4a", 0, 0.2164, 0.4353], ["Ta", "4a", 0, 0.34, 0.4627], ["Ta", "4a", 0, 0.4458, 0.9771], ["O", "4a", 0, 0.0443, 0.4724], ["O", "4a", 0, 0.148, 0.9757], ["O", "4a", 0, 0.2864, 0.6836], ["O", "4a", 0, 0.2981, 0.194], ["O", "4a", 0, 0.3906, 0.766], ["O", "4a", 0, 0.4104, 0.2812], ["O", "4a", 0, 0.488, 0.6679]], "relaxed_in": "r²SCAN", "starting_structure": "a guess, made by putting other elements into another crystal's structure, and relaxing or resizing it with learned potentials"}, "values": {"spontaneous_polarisation_μC_per_cm2": 2.1, "switching_barrier_upper_bound_meV_per_atom": 16.0, "polar_well_depth_upper_bound_meV_per_atom": 16.0, "ideal_switching_field_upper_bound_MV_per_cm": 141, "its_components_along_the_axes_μC_per_cm2": {"c": -2.1}, "quanta_between_branches_μC_per_cm2": {"c": 30.8}, "shifts_along_the_polarisation_Å": {"Ca1": -0.17, "Ca2": 0.19, "Ta1": 0.04, "Ta2": -0.04, "O1": -0.01, "O2": -0.03, "O3": 0.18, "O4": 0.17, "O5": -0.33, "O6": -0.26, "O7": 0.29}, "reference_band_gap_eV": 3.42, "reference_energy_above_the_crystal_meV_per_atom": 16.0, "reference_structure": {"space_group": "Cmcm", "cell": {"a": 3.892, "b": 27.049, "c": 5.585}, "sites": [["Ca", "4c", 0, 0.2808, 0.25], ["Ca", "4c", 0, 0.5567, 0.25], ["Ta", "4c", 0, 0.1603, 0.25], ["Ta", "4c", 0, 0.9457, 0.25], ["O", "4a", 0, 0, 0], ["O", "4c", 0, 0.454, 0.25], ["O", "4c", 0, 0.6485, 0.25], ["O", "8f", 0, 0.099, 0.0142], ["O", "8f", 0, 0.2079, 0.0048]]}}, "ground_state": {"method": "r²SCAN", "program": "dft", "energy_above_hull_meV_per_atom": 20, "magnetic_order": "none"}, "notes_on_the_results": {"notes": ["The shifts of the crystal's sites run from the reference to the crystal, and are measured from the mean of the O atoms. The largest shift in any direction is 0.43 Å, of O.", "The path has a gap at every point that was calculated.", "The search went on to far references, which take a large shear, or a shift of over 1.2 Å for some atom or 0.56 Å as a root mean square, but any that DFT was given couldn't be relaxed, or changed too far as it relaxed.", "The remaining notes are on the crystal's structure and ground state.", "The crystal lies 20 meV per atom above another structure of this formula, one built by analogy with a form of Ca₂Nb₂O₇, in space group P2_1."]}, "run_times": {"this_property": ["r²SCAN relaxation, 3 runs (22 atoms): from 9 s (36 k-points, 2 steps) to 30 s (32 k-points, 20 steps) on 16 vCPUs (AMD EPYC), summing to 57 s.", "r²SCAN single point, 2 runs (22 atoms, 160 k-points): 12 to 15 s each on 16 vCPUs (AMD EPYC).", "r²SCAN single point with band energies (22 atoms, 40 k-points, bands at 63 k-points): 12 s on 16 vCPUs (AMD EPYC).", "r²SCAN single point with band energies (22 atoms, 40 k-points, bands at 22 k-points): 20 s on 4 vCPUs (AMD EPYC).", "r²SCAN single point with Berry-phase polarisation, 7 runs (22 atoms, 245 k-points): 13 to 18 s each on 16 vCPUs (AMD EPYC), summing to 1.9 min.", "The learned potential PET-OMat, screening of polarisation-switching paths (22 atoms, 2 paths): 29 s on 4 vCPUs (AMD EPYC).", "Together these used 59 vCPU-minutes."]}}